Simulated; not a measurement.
{"formula": "WNiP", "space_group": "P-62m", "property": "orbital make-up of the electronic states", "method": {"name": "r²SCAN, with Löwdin's projections of the states", "program": "our DFT code", "known_error": "In our tests on 61 crystals, our DFT code and VASP agreed within 0.05 eV on a centre and 1 point on a share nine times in ten, but another choice of orbitals often changes a share by 10 to 60% of itself, and typically moves a centre by 0.1 eV, or by 0.3 for an early metal's d and 0.7 for a metal's p."}, "notes": ["Our DFT code projects the states on free atoms' orbitals, made orthogonal by Löwdin's method, and our own script averages over energy, so counts and shares are approximate.", "A shell's centre is the mean energy of the middle 80% of its filled states, over all its element's atoms, and its marks are the means around their 10% and 90% points. Its count includes its share of the bonds, so a formally empty shell has one too.", "Energies are from the Fermi level, and states are counted down to −12 eV, or −17 for W 5d and P 3p. A shell may have gaps between its marks, so its centre is a mean and needn't be a level. Weight in a distant band can pull a mark far out, and the centre too.", "Densities of states are of both spins, and are converged to about 5%, except beside narrow peaks and in dips. Those at the Fermi level are averaged over about 0.1 eV, so beside a steep edge they take in its tail.", "The rest of the states lies in shells that aren't named, such as most elements' outer s, or in no orbital, as between the atoms. Most metals' empty p shells aren't projected on, so their neighbours' counts and shares take in part of that weight.", "These states are calculated without spin–orbit coupling, which would split W 5d."], "caution": "The crystal's structure or ground state is in some doubt; see the notes after the results.", "values": {"filled_shells": {"W 5d": {"electrons_per_atom": 5.3, "centre_eV": -3.53, "lower_mark_eV": -8.2, "upper_mark_eV": -0.7}, "Ni 3d": {"electrons_per_atom": 8.8, "centre_eV": -3.12, "lower_mark_eV": -5.3, "upper_mark_eV": -1.3}, "P 3p": {"electrons_per_atom": 3.6, "centre_eV": -6.46, "lower_mark_eV": -8.6, "upper_mark_eV": -3.3}}, "states_at_the_fermi_level_per_eV_per_atom": 0.8, "mean_states_per_eV_per_atom_in_ranges_from_the_fermi_level": {"−1.5 to 0 eV": 0.63, "−0.3 to 0 eV": 0.4, "0 to 0.3 eV": 0.73, "0 to 1.5 eV": 0.53}, "shares_at_the_fermi_level_percent": {"W 5d": 55, "Ni 3d": 30, "P 3p": 7, "the rest": 8}, "states_at_the_fermi_level_per_eV_per_atom_of_its_element": {"W 5d": 1.31, "Ni 3d": 0.71, "P 3p": 0.18}}, "structure": {"cell": {"a": 5.791, "c": 3.769}, "sites": [["W", "3f", 0.4144, 0, 0], ["Ni", "3g", 0.7473, 0, 0.5], ["P", "1a", 0, 0, 0], ["P", "2d", "1/3", "2/3", 0.5]], "relaxed_in": "r²SCAN", "starting_structure": "a calculated one from the Materials Project"}, "ground_state": {"method": "r²SCAN", "program": "our DFT code", "energy_above_hull_meV_per_atom": 52, "magnetic_order": "none"}, "notes_on_the_results": {"notes": ["Within 1.5 eV of the Fermi level the density of states, per eV and atom and averaged over about 0.1 eV, is highest (1.15) at the lower end of that range. Within 1.5 eV of the Fermi level it is lowest (0.31) at −0.20 eV.", "The remaining notes are on the crystal's structure and ground state.", "Learned potentials relaxed some other structures of this formula and put them higher, and DFT didn't calculate them, so one may still be lower."]}, "run_times": {"this_property": ["Our DFT code, r²SCAN single point with density of states (9 atoms, 490 k-points, 2,873-point k-mesh for the density of states): 94 s on 4 vCPUs (Intel Xeon)."]}}